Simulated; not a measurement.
{"formula": "Rb2LiNp3O12", "space_group": "R-3m", "property": "refractive index and optical absorption", "method": {"name": "r²SCAN by independent particles, moved to HSE06's gap, without excitons, local fields, phonons or spin–orbit coupling", "program": "dft", "known_error": "In our tests on 54 crystals with direct gaps over 1.2 eV, it missed the refractive index measured below the gap by 3% on average, while Abbe numbers were about a quarter too high, and absorption near the edge was often only half the measured."}, "notes": ["The onsets share the error of HSE06's gap. In our three tests on gaps that end in an empty f level, HSE06 without spin–orbit coupling lay 0 to 1.1 eV above the measured optical gap.", "The remaining notes are on the crystal's structure and ground state.", "Where empty 5f levels set the gap, that in r²SCAN can be far narrower than a hybrid functional's, and we haven't tested it against measurement.", "With spin–orbit coupling a gap in r²SCAN is usually too narrow, so it needn't be nearer the real one than the gap without."], "caution": "Some of these results are doubtful; see the notes after them.", "values": {"refractive_index_at_long_wavelengths": 2.07, "electronic_permittivity": 4.28, "refractive_index_at_589_nm": 2.18, "refractive_index_at_589_nm_by_polarisation": {"across c": 2.26, "along c": 2.03}, "birefringence_at_long_wavelengths": 0.136, "birefringence_at_589_nm": 0.232, "abbe_number": 11, "onset_of_direct_absorption_at_1_per_μm_eV": 3.24, "onset_above_band_gap_eV": 0.44, "onset_of_direct_absorption_at_10_per_μm_eV": 3.31, "direct_absorption_at_589_nm_per_μm": 0, "efficiency_of_an_ideal_solar_cell_0.5_μm_thick_by_direct_absorption_percent": 3.5}, "structure": {"cell": {"a": 7.872, "c": 17.176}, "sites": [["Rb", "6c", 0, 0, 0.376], ["Li", "3a", 0, 0, 0], ["Np", "9d", 0.5, 0, 0.5], ["O", "18h", 0.1302, 0.8698, 0.1936], ["O", "18h", 0.1279, 0.8721, 0.9341]], "relaxed_in": "r²SCAN", "starting_structure": "a calculated one from the Alexandria database"}, "ground_state": {"method": "r²SCAN", "program": "dft", "energy_above_hull_meV_per_atom": 53, "magnetic_order": "none"}, "notes_on_the_results": {"notes": ["Every transition is moved up by 1.62 eV, which makes the least direct gap 2.80 eV, as in HSE06. That is also its band gap.", "The transition across r²SCAN's least direct gap, at Γ, is forbidden or nearly so: its Kane energy 2|p|²/m is under 0.01 eV. No transition at that point up to 3.0 eV higher has a mean Kane energy of 1 eV.", "Direct absorption that is under 1 per μm, but can still matter in a thick piece, begins at the least direct gap of 2.80 eV.", "Some polarisation reaches 1 per μm at 3.22 eV, and at 3.56 eV all of them do, a spread of 0.35 eV. By axis, it is first reached at 3.22 eV across c and 3.56 eV along c.", "Up to 10 eV, the mean ε₂, smoothed by 0.1 eV, has peaks of 5.6 at 4.0 eV, 3.7 at 7.0 eV and 3.0 at 8.7 eV.", "Sunlight (AM1.5G) offers 3.1 mA/cm² above the band gap of 2.80 eV, of which a film 500 nm thick on a mirror, with no reflection at its front, absorbs 1.5. With only the radiative loss of a perfect absorber with that gap, a film's efficiency would be 3.5%. That is as uncertain as the absorption near the edge.", "The shift exceeds the gap that it corrects, so the strength of the absorption near the edge is uncertain. With an empty 5f shell, the real absorption can begin far under HSE06's gap. UO₃'s begins about 1 eV under it (Wei et al., Chem. Sci. 16, 6744, 2025), and uranyl salts absorb from 2.5 eV (Skrodzki et al., Sci. Rep. 8, 11629, 2018), though our HSE06 gives UO₂F₂ a gap of 5.0 eV. If p, d or f levels of Np form a band edge, spin–orbit coupling mixes them, which can brighten a weak or forbidden transition, though not one that parity forbids, and can shrink the spread between polarisations. r²SCAN misplaces the f levels of Np, so the transitions from or to them are unreliable.", "Spin–orbit coupling, which is left out, narrows the least direct gap by 0.46 eV, and may move the onsets by as much. The Abbe number would be lower, with the edge so near to blue light. A solar cell's efficiency could be far from this one."]}, "run_times": {"this_property": ["HSE06 single point (18 atoms, 4×4×4 k-mesh): 1.7 min on 16 vCPUs (Intel Xeon).", "r²SCAN single point with independent-particle optics, 2 runs (18 atoms, 4×4×4 k-mesh): 38 s (1 k-point for the optics, 61 empty bands) and 9.7 min (98 empty bands, k·p interpolation between the k-points) on 4 vCPUs (Intel Xeon).", "Together these used 69 vCPU-minutes."]}}